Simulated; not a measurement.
{"formula": "La4MgCo", "space_group": "F-43m", "property": "phonon-limited electrical resistivity", "method": {"name": "An attempt at harmonic phonons and their coupling to the electrons by linear response in r²SCAN, without spin–orbit coupling", "program": "dft", "known_error": "In our tests, several metals that have been made had an imaginary phonon in PBEsol, and of the 48 that didn't, three had one in r²SCAN."}, "notes": ["The remaining notes are on the crystal's structure and ground state.", "r²SCAN puts the magnetic metals Cr, Fe and Co too low in energy beside many of their compounds, so one that has been made can seem unstable, most of all where that element is among its competing phases."], "structure": {"cell": {"a": 14.185}, "sites": [["La", "16e", 0.0933, 0.0933, 0.0933], ["La", "24f", 0.3089, 0, 0], ["La", "24g", 0.5624, 0.25, 0.25], ["Mg", "16e", 0.3275, 0.3275, 0.3275], ["Co", "16e", 0.8898, 0.8898, 0.8898]], "relaxed_in": "r²SCAN", "starting_structure": "a calculated one from the Materials Project"}, "values": {"resistivity_300K_microohm_cm": null}, "ground_state": {"method": "r²SCAN", "program": "dft", "energy_above_hull_meV_per_atom": 19, "magnetic_order": "none"}, "notes_on_the_results": {"notes": ["No value is given. In r²SCAN it has an imaginary harmonic phonon, of 4.3i meV at Γ. The crystal may distort, or be held by its atoms' own motion, or the functional may be wrong. A mode this small can also come from too few k-points. Over the three modes of that frequency, Co has 59% of the atoms' mean square displacement and La 41%. Of the mean square motion between Co and its nearest neighbours (La), 45% is along the bonds and the rest across them."]}, "run_times": {"this_property": ["r²SCAN single point, 2 runs (24 atoms): 12 s (16 k-points) and 65 s (5×5×5 k-mesh) on 4 vCPUs (AMD EPYC).", "r²SCAN relaxation (24 atoms, 4×4×4 k-mesh, 2 steps): 15 s on 16 vCPUs (AMD EPYC).", "r²SCAN DFPT electron–phonon coupling with its ground state, Boltzmann resistivity and Eliashberg equations, stopped early after an imaginary phonon (24 atoms, 32 k-points, 4-point q-mesh): 4.0 min on 60 vCPUs (Intel Xeon).", "Together these used 4.2 vCPU-hours."]}}